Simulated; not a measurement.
{"formula": "CdO", "space_group": "Fm-3m", "property": "point defect", "of": {"defect": "N on O's site"}, "method": {"name": "HSE06 supercell at one k-point, with the atoms relaxed from where r²SCAN left them after a search in PBEsol, and corrected for its size, with r²SCAN's changes of energy in a larger supercell of 128 atoms", "program": "VASP 6.6.1, with our DFT code for the band gap and the permittivities, our DFT code for the step to the valence-band top, and pydefect 0.10.1 for the correction", "known_error": "Only two deep acceptors' levels were checked, which were 0.06 and 0.13 eV deeper than measured; those tests had no larger supercell, no relaxation in the hybrid and no host whose gap r²SCAN closes. Any check of this hybrid's levels against measurement, here or in the notes, used r²SCAN's step from the supercell's highest filled level to the valence-band top. None was repeated with the hybrid's own step, which is used here. That step is calculated in our DFT code, and is taken to be the same in VASP."}, "notes": ["Each charge's spin was chosen at a k-point that splits degenerate levels, and in PBEsol unless another came close there, so a higher one may be the true one. Only the nearest neighbours are listed, so longer bonds may be left out.", "The remaining notes are on the crystal's structure and ground state.", "The gap of an oxide of Zn, Cd, In or tetravalent Sn in r²SCAN is often half the real one."], "caution": "The crystal's structure or ground state is in some doubt; see the notes after the results.", "structure": {"cell": {"a": 4.706}, "sites": [["Cd", "4a", 0, 0, 0], ["O", "4b", 0.5, 0.5, 0.5]], "relaxed_in": "r²SCAN", "starting_structure": "a measured one from the Crystallography Open Database"}, "values": {"host_band_gap_eV": 0.9, "stable_charges": [1, 0], "transition_levels": [{"charges": "+1/0", "above_valence_band_eV": 0.63, "below_conduction_band_eV": 0.27}]}, "ground_state": {"method": "r²SCAN", "program": "our DFT code", "energy_above_hull_meV_per_atom": 0, "magnetic_order": "none"}, "notes_on_the_results": {"notes": ["Charges from +1 to −1 were calculated, in a supercell of 54 atoms whose images lie 10.0 Å apart. There, at one mean-value k-point, away from Γ, VASP relaxed nine defect structures with PBEsol, and then, with r²SCAN, the best at each charge that the defect held. A relaxation stops, often at its first step in the second functional, once it is predicted to gain under 4 meV more in the first or 8 meV in the second, and that gain is counted. One that runs out of steps may have up to 50 meV left. The size correction (after Kumagai and Oba) uses a static permittivity of 17.4. That permittivity may not be converged.", "VASP then relaxed the perfect cell and three of the defect's structures in HSE06, on the same lattice. The perfect cell's atoms hardly moved. The valence-band top is the perfect cell's highest level, moved by HSE06's own step from its k-point to the true top, and the gap of 0.9 eV is HSE06's by our DFT code. The step from the perfect cell's highest filled level to the valence-band top is 0.07 eV, by two HSE06 runs in our DFT code on r²SCAN's structures: the perfect supercell at its one k-point, and the crystal's own cell on a k-mesh. Having only one k-point shifts that level, usually downwards through the exact exchange, and counting the step from it cancels that error.", "With r²SCAN, VASP also relaxed the states that are stable or nearly so in a larger supercell, of 128 atoms whose images lie 13.3 Å apart, and corrected them likewise. That changed their energies by +0.07 eV at +1 and +0.08 eV at 0. HSE06 wasn't run in that cell, and its energies at those charges are given the same changes.", "As the Fermi level rises through the gap, the defect's charge goes from +1 to 0. (+1/0) lies 0.63 eV above the valence-band top and 0.27 eV below the conduction-band bottom. No negative state was found to be stable in the gap (though the crossing (0/−1) lies only 0.22 eV inside the conduction band).", "At a charge of 0, with one unpaired electron and 57% of the atoms' spin on one N, it has 6 Cd at 2.36 Å, where O had 6 Cd at 2.35 Å. At a charge of +1, with two unpaired electrons and 58% of the atoms' spin on one N, it has 6 Cd at 2.41 to 2.45 Å, where O had 6 Cd at 2.35 Å.", "The defect's own relaxation in HSE06 gained 0.02 eV at +1, 0.00 eV at 0 and 0.00 eV at −1.", "The remaining notes are on the crystal's structure and ground state.", "Learned potentials relaxed some other structures of this formula and put them higher, and DFT didn't calculate them, so one may still be lower."]}, "run_times": {"this_property": ["Our DFT code, r²SCAN single point, 2 runs (2 atoms): 4 s (7×7×7 k-mesh) and 4 s (11×11×11 k-mesh) on 4 vCPUs (AMD EPYC).", "Our DFT code, r²SCAN single point with band energies, 3 runs (2 atoms): from 6 s (10×10×10 k-mesh, bands at 5 k-points) to 7 s (10×10×10 k-mesh, bands at 146 k-points) on 4 vCPUs (Intel Xeon), summing to 19 s.", "Our DFT code, HSE06 single point (2 atoms, 8×8×8 k-mesh): 4 s on 16 vCPUs (AMD EPYC).", "Our DFT code, r²SCAN DFPT Γ-point phonons, permittivity and Born charges with their ground state (2 atoms, 10×10×10 k-mesh, further k-points of its own for the field's response): 27 s on 4 vCPUs (Intel Xeon).", "pydefect, finite-size charge corrections, 12 runs: 1 to 3 s each on 4 vCPUs, summing to 24 s.", "Our DFT code, HSE06 single point of the perfect supercell for the step to the valence-band top (54 atoms, 1 k-point): 12 s on 16 vCPUs (Intel Xeon).", "Our DFT code, HSE06 single point with band edges for the step to the valence-band top (2 atoms, 891 k-points): 7 s on 16 vCPUs (Intel Xeon).", "Its runs, timed or not, include those on the perfect crystal, and the semilocal search for the defect's structures."]}}